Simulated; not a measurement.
{"property": "adsorption energy", "adsorbate": "SiF4", "adsorbate_name": "silicon tetrafluoride", "adsorbate_formula": "F4Si", "surface": "Mo(110), with half a layer of O in threefold hollows (2×1)", "series": ["Adsorption of the compounds SiX4 on Mo(110), with half a layer of O in threefold hollows (2×1), changing the ligands", "Adsorption of the compounds MF4 on Mo(110), with half a layer of O in threefold hollows (2×1), changing the central atom M", "Adsorption of SiF4 on metals with adsorbed O, changing the metal, with its usual cover of O", "Adsorption of SiF4 on the metals, nitrides and oxides that meet in selective deposition, changing the surface"], "definition": "The energy of the slab with one adsorbate, less those of the relaxed clean slab and the free adsorbate, so that a negative one means binding. It has no zero-point, thermal or spin–orbit term.", "method": "Plane-wave PAW DFT, with a dipole correction and Gaussian smearing of 0.2 eV, extrapolated to none. r²SCAN+rVV10 relaxed the slabs at a cutoff of 570 eV with a Γ-centred 3×3 mesh. rev-vdW-DF2 and vdW-DF2 each relaxed the lowest structure and its references again, with no search of its own (so a looser form may be lower in it) and with the slab scaled to its own lattice, at 510 eV (570 for vdW-DF2). The free adsorbate is in a box, at Γ with 0.01 eV of smearing. The DFT code's cutoffs are the middle of a smooth edge, and its single points have its search for lower electronic states. The slab's runs have no spin.", "slab": "The slab was cut from the bulk crystal, with 4 atomic layers. The lowest 2 are held at the bulk's places. Its cell has 64 Mo and 8 O, and one adsorbate on one side, which is 0.89 per nm².", "search": "The learned potential PET-MAD with D3 and another learned potential proposed poses from 208 starts and 48 further moves. DFT took a few steps in 12 trials, and went on to relax 5. The search was for the whole molecule, and didn't look for its reactions, whose products may lie much lower. Starts were put in contact, so a barrier may lie between the gas and a structure here.", "known_errors": "This sort of face wasn't checked against measurements. On others r²SCAN+rVV10 mostly bound small adsorbates too strongly, with mean errors of 23% for atoms, radicals and CO on bare metals, 31% for other molecules there and 41% on bare conducting compounds. Against the RPA on its own structures, on Cu, Ru, Mo and TiN, r²SCAN+rVV10 bound molecules more strongly by 0.42 eV on average (44%, in 38 cases), and atoms and radicals by 0.45 eV (12%, in 17). rev-vdW-DF2 did so by 21% and 13%. In 70 random cases, two searches that were at least as thorough as this one differed by over 0.05 eV in five (by up to 1.2 eV, or about 50%), and in a sixth only one of them found a minimum with the molecule whole. So a lower structure is missed in a few per cent or more. In 25 cases, 1.3 to 2 times the area moved the energy by 0.02 eV on average (1%), and 0.19 at most. On ten metallic faces two more held layers moved CO's and O's energies by 0.06 eV on average (2%), and by 0.13 at most.", "notes": ["The pattern of O is borrowed from W(110)."], "doubts": ["Some of these results are doubtful; see the notes after them."], "adsorption_energy_eV": {"r²SCAN+rVV10": -0.44, "rev-vdW-DF2": -0.18, "vdW-DF2": null}, "why_null": {"vdW-DF2": "It didn't keep this form in that functional. It is split into F3Si (bonded to the surface's O) and F (bonded to the surface's Mo). Within the adsorbate 1 Si–F bond opened. Within the slab 1 Mo–O bond opened."}, "agreement": "The 2 functionals agree on the sign. They span 0.26 eV, or 59% of r²SCAN+rVV10's value.", "lower_product_from_another_start": {"about": "So in r²SCAN+rVV10 the whole adsorbate is at best metastable. The barrier to this wasn't calculated and may be high, and other products may lie lower.", "binding": "It is split into F3Si (bonded to the surface's O) and F (bonded to the surface's Mo). Within the adsorbate 1 Si–F bond opened.", "energy_from_the_same_zero_eV": {"r²SCAN+rVV10": -0.84, "rev-vdW-DF2": -0.54, "vdW-DF2": -0.53}}, "in_r²SCAN+rVV10": {"geometry": {"about": "A bond here is a distance within 0.4 Å of the sum of two covalent radii, or 0.3 Å with H.", "binding": "Its Si is bonded to 1 O of the surface; 1 of its F is bonded to 1 Mo of the surface.", "bonds_to_the_surface": {"adsorbate Si (which had bonds to 4 F) to surface O (which had bonds to 3 Mo)": {"ang": [1.72], "bond_index_ICOBI": [0.59]}, "adsorbate F (which had bonds to 1 Si) to surface Mo (which had 1 O among its neighbours)": {"ang": [2.1], "bond_index_ICOBI": [0.29]}}, "height_of_its_lowest_F_over_the_outermost_O_ang": 1.0, "its_most_changed_bonds_free_and_adsorbed_ang": {"Si–F": [[1.559, 1.906], [1.559, 1.606], [1.559, 1.579], [1.559, 1.572]]}, "largest_move_in_the_slab_but_for_H_ang": {"O": 0.18}, "shortest_distance_to_its_periodic_images_ang": 8.39}, "parts_of_the_energy_eV": {"straining_the_slab": 0.33, "straining_the_adsorbate": 3.42, "joining_the_two_in_those_shapes": -4.19}, "rVV10's_term_within_the_whole_eV": -0.32, "bader_charges_e": {"net_on_the_adsorbate's_atoms": 0.02, "at_its_closest_bonds_before_and_after": {"adsorbate Si (which had bonds to 4 F)": [3.4, 3.38], "surface O (which had bonds to 3 Mo)": [-1.09, -1.4], "adsorbate F (which had bonds to 1 Si)": [-0.85, -0.79], "surface Mo (which had 1 O among its neighbours)": [0.37, 0.51]}}, "dipole_of_the_free_adsorbate_debye": 0.0, "work_function_clean_and_covered_eV": [5.17, 5.91], "d_band_centre_of_the_clean_site_from_the_fermi_level_eV": {"Mo": -0.37}, "vibrations": {"about": "Harmonic and unscaled. The slab is fixed but for atoms bonded to the adsorbate (unless 6.5 or more times as heavy as their partner), so some modes are partly the slab's. The zero-point change is with all of it fixed. The adsorbed list has only modes with over 12% of their kinetic energy on the adsorbate, so it may lack the Si–O stretching against the surface, in which mostly the slab's lighter atom moves. Modes against the surface are rough, and those under 100 cm⁻¹ aren't listed.", "free_per_cm": [1028, 1026, 1025, 790, 381, 380, 380, 260, 259], "adsorbed_per_cm": [1001, 881, 820, 761, 536, 494, 462, 441, 366, 327, 310, 227, 206, 167, 146, 136, 123, 101], "change_of_zero_point_energy_on_adsorption_eV": 0.01}, "other_relaxed_structures": [{"binding": "No atom of it is within bonding distance of the surface, and it has no ordinary hydrogen bond.", "energy_from_the_same_zero_eV": -0.4}], "structure": {"about": "In Å, from the slab's nearest atom, with z along the outward normal.", "cell_ang": [[10.891, 0.0, 0.0], [-3.63, 10.268, 0.0], [0.0, 0.0, 25.0]], "adsorbate": ["Si -0.46 -0.07 1.65", "F -1.77 -1.20 0.86", "F 0.72 0.93 2.09", "F -1.70 0.81 2.10", "F -0.07 -1.32 2.52"], "nearest_atoms_of_the_slab": ["O 0.00 0.00 0.00", "Mo -1.56 -0.96 -1.22", "O -0.97 2.52 -0.17", "O 0.82 -2.61 -0.15", "Mo -4.12 -1.01 -1.27", "O -4.63 -2.63 -0.16", "Mo -0.59 -3.48 -1.33", "Mo 0.46 1.61 -1.29", "Mo -3.20 -3.58 -1.27", "Mo 1.36 -0.99 -1.27", "Mo -2.40 1.67 -1.34"]}}, "as_the_other_functionals_relaxed_it": {"rev-vdW-DF2": {"lattice_longer_by_percent": 0.1, "bond_from_its_Si_to_O_ang": 1.73}}, "orbital_levels_from_the_vacuum_eV": {"about": "An empty level within 1.2 eV of the vacuum is left out.", "r²SCAN+rVV10": {"free_adsorbate": {"highest_filled": -11.15}}}, "notes_on_the_results": {"doubts": ["It counts as whole, but has 1 Si–F bond stretched by over 18%, and so has gone part of the way to a reaction."]}, "runs_below": "They are those on the slab with its adsorbate, and any that ran out of memory. The references' had like inputs, and are left out with their warnings. The first steps were stopped after six on purpose, which the DFT code can call a failure.", "run_times": ["relaxations with a learned potential, and not DFT (77 atoms): 20 s on one shared H100.", "search for poses with the learned potential PET-MAD-S 1.6.0 and D3 (77 atoms): 533 s on 16 vCPUs (AMD EPYC).", "r²SCAN+rVV10 first steps from several poses in the DFT code, 4 runs (77 atoms): 576 to 2,358 s each on 8 vCPUs (AMD EPYC, Intel Xeon).", "r²SCAN+rVV10 relaxation, 3 runs (77 atoms): 188 to 457 s each on 8 vCPUs (AMD EPYC, Intel Xeon).", "r²SCAN+rVV10 forces at displaced structures, for vibrations, in the DFT code (77 atoms): 10,279 s on 8 vCPUs (Intel Xeon).", "run in the DFT code that needed more memory, 2 runs: 453 to 1,191 s each on 8 vCPUs (AMD EPYC, Intel Xeon).", "r²SCAN+rVV10 single point (77 atoms): 1,128 s on 16 vCPUs (Intel Xeon).", "r²SCAN+rVV10 single point, 4 runs (77 atoms): 298 to 588 s each on 8 vCPUs (AMD EPYC, Intel Xeon).", "rev-vdW-DF2 relaxation, 2 runs (77 atoms): 226 to 485 s each on 8 vCPUs (AMD EPYC, Intel Xeon).", "rev-vdW-DF2 single point, 2 runs (77 atoms): 104 to 213 s each on 8 vCPUs (AMD EPYC, Intel Xeon).", "vdW-DF2 relaxation, 2 runs (77 atoms): 354 to 1,400 s each on 8 vCPUs (AMD EPYC, Intel Xeon).", "vdW-DF2 single point, 2 runs (77 atoms): 85 to 259 s each on 8 vCPUs (AMD EPYC, Intel Xeon)."]}